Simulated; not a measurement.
{"formula": "MnO(SO4)", "space_group": "Pnma", "property": "phonon spectrum", "method": {"name": "harmonic phonons by finite displacements in r²SCAN+U", "program": "The DFT code for the forces and phonopy 4.13 for the interpolation, with our own scripts for the force constants and sums", "known_error": "In our tests of r²SCAN on magnetic insulators, mostly with a U, the highest optical frequency at Γ, without any longitudinal shift, was typically 1% from the measured one and at worst 35% (17 crystals), and the entropy, which lacks the spins' part, up to 22% too low (4)."}, "notes": ["The force constants are from frozen waves at 8 distinct wavevectors, on a superlattice that is at least 12 Å across.", "Its magnetic state has less symmetry than its space group, as has any distortion that comes with it, which can split modes, and where it makes two kinds of one named point, the softer is listed.", "The LO–TO splitting is from Born charges and ε∞ found by perturbation theory with PBEsol+U, on the crystal as relaxed in PBEsol+U, with a U of 3.9 eV on Mn, so the longitudinal modes and the highest frequency are less sure than the rest.", "The optical frequencies at Γ are without the shift of the longitudinal modes.", "The sums over the modes are given whether or not the crystal survives to each temperature, and leave out anharmonicity, thermal expansion and the spins' part.", "An instability between the calculated wavevectors could be missed, as could a weak one to a uniform strain.", "The Debye temperature is that of a Debye spectrum with the same mean frequency, and can lie far from the usual one, which rests on the sound waves.", "Wavevectors q are in the reciprocal axes of the conventional cell.", "The remaining notes are on the crystal's structure and ground state.", "In our tests on oxides, the gap in r²SCAN with a U missed measured ones by 0.5 eV on average, and was about as often too wide as too narrow.", "r²SCAN+U can choose the wrong magnetic order, or give one to a crystal that really has none."], "caution": "Some of these results are doubtful; see the notes after them.", "structure": {"cell": {"a": 6.864, "b": 6.19, "c": 7.143}, "sites": [["Mn", "4c", 0.126, 0.25, 0.245], ["S", "4c", 0.3723, 0.25, 0.6268], ["O", "4c", 0.0554, 0.25, 0.9858], ["O", "4c", 0.196, 0.25, 0.5097], ["O", "4c", 0.3758, 0.25, 0.1827], ["O", "8d", 0.1252, 0.5639, 0.2546]], "relaxed_in": "r²SCAN+U (U = 1.7 eV on Mn)", "starting_structure": "a guess, made by putting other elements into another crystal's structure, and relaxing or resizing it with learned potentials"}, "values": {"has_imaginary_modes": false, "highest_frequency_cm-1": 1225, "optical_frequencies_at_gamma_cm-1": [39, 55, 74, 100, 139, 153, 158, 164, 170, 176, 180, 190, 193, 201, 209, 215, 223, 238, 248, 260, 273, 277, 283, 285, 288, 299, 301, 318, 323, 323, 329, 333, 336, 344, 361, 366, 367, 377, 383, 387, 394, 421, 422, 486, 492, 519, 521, 524, 530, 533, 546, 548, 554, 556, 559, 635, 635, 635, 636, 637, 644, 644, 650, 833, 836, 1001, 1009, 1009, 1022, 1056, 1056, 1062, 1063, 1066, 1078, 1093, 1110, 1127, 1138, 1176, 1212], "highest_longitudinal_frequency_at_gamma_cm-1": 1216, "frequencies_at_zone_boundary_cm-1": {"q = (0, 0, 1/2)": [26, 26, 78, 78, 98, 98, 115, 115, 134, 134, 139, 139, 178, 178, 194, 194, 198, 198, 222, 222, 256, 256, 262, 262, 284, 284, 293, 293, 296, 296, 317, 317, 323, 323, 331, 331, 362, 362, 382, 382, 391, 391, 397, 397, 420, 420, 489, 489, 520, 520, 538, 538, 540, 540, 547, 547, 557, 557, 614, 614, 639, 639, 643, 643, 663, 663, 837, 837, 1007, 1007, 1030, 1030, 1059, 1059, 1062, 1062, 1072, 1072, 1093, 1093, 1151, 1151, 1225, 1225], "q = (1/2, 0, 1/2)": [53, 53, 71, 71, 110, 110, 142, 142, 145, 145, 164, 164, 168, 168, 194, 194, 215, 215, 225, 225, 256, 256, 262, 262, 294, 294, 305, 305, 307, 307, 310, 310, 335, 335, 347, 347, 368, 368, 380, 380, 407, 407, 408, 408, 422, 422, 425, 425, 531, 531, 535, 535, 540, 540, 557, 557, 630, 630, 637, 637, 648, 648, 650, 650, 797, 797, 832, 832, 1003, 1003, 1014, 1014, 1066, 1066, 1069, 1069, 1081, 1081, 1083, 1083, 1156, 1156, 1193, 1193], "q = (1/2, 0, 0)": [75, 75, 91, 91, 105, 105, 112, 112, 136, 136, 166, 166, 182, 182, 197, 197, 216, 216, 221, 221, 257, 257, 268, 268, 289, 289, 300, 300, 306, 306, 311, 311, 325, 325, 364, 364, 367, 367, 381, 381, 407, 407, 408, 408, 424, 424, 427, 427, 532, 532, 536, 536, 539, 539, 557, 557, 623, 623, 629, 629, 644, 644, 655, 655, 793, 793, 841, 841, 1010, 1010, 1033, 1033, 1063, 1063, 1071, 1071, 1074, 1074, 1109, 1109, 1134, 1134, 1188, 1188], "q = (0, 1/2, 1/2)": [77, 77, 87, 87, 113, 115, 130, 132, 152, 156, 176, 176, 181, 182, 183, 184, 226, 227, 227, 228, 274, 274, 276, 276, 289, 291, 293, 294, 299, 300, 324, 325, 328, 329, 349, 350, 354, 356, 362, 364, 381, 381, 396, 397, 412, 413, 492, 492, 520, 520, 537, 538, 538, 540, 551, 551, 558, 559, 613, 614, 652, 652, 654, 654, 662, 663, 829, 830, 1010, 1011, 1019, 1019, 1058, 1058, 1074, 1074, 1108, 1108, 1109, 1109, 1152, 1153, 1222, 1222], "q = (0, 1/2, 0)": [96, 96, 100, 100, 132, 132, 134, 134, 150, 150, 152, 152, 154, 154, 206, 206, 229, 229, 248, 248, 250, 250, 270, 270, 272, 272, 287, 287, 321, 321, 329, 329, 342, 342, 353, 353, 358, 358, 372, 372, 376, 376, 384, 384, 399, 399, 492, 492, 520, 520, 528, 528, 545, 545, 554, 554, 556, 556, 637, 637, 641, 641, 652, 652, 656, 656, 829, 829, 1003, 1003, 1017, 1017, 1059, 1059, 1077, 1077, 1105, 1105, 1116, 1116, 1156, 1156, 1219, 1219], "q = (1/2, 1/2, 1/2)": [98, 98, 99, 99, 143, 143, 146, 146, 153, 153, 155, 155, 204, 204, 205, 205, 239, 239, 240, 240, 261, 261, 263, 263, 282, 282, 283, 283, 335, 335, 337, 337, 350, 350, 352, 352, 367, 367, 367, 367, 390, 390, 391, 391, 428, 428, 429, 429, 533, 533, 534, 534, 550, 550, 550, 550, 643, 643, 643, 643, 655, 655, 655, 655, 794, 794, 795, 795, 1008, 1008, 1008, 1008, 1071, 1071, 1072, 1072, 1107, 1107, 1108, 1108, 1179, 1179, 1180, 1180], "q = (1/2, 1/2, 0)": [118, 118, 118, 118, 136, 136, 139, 139, 163, 163, 165, 165, 183, 183, 183, 183, 244, 244, 244, 244, 271, 271, 271, 271, 280, 280, 280, 280, 319, 319, 319, 319, 352, 352, 353, 353, 377, 377, 377, 377, 392, 392, 392, 392, 430, 430, 430, 430, 534, 534, 534, 534, 551, 551, 551, 551, 632, 632, 633, 633, 658, 658, 659, 659, 796, 796, 796, 796, 1018, 1018, 1019, 1019, 1067, 1067, 1067, 1067, 1109, 1109, 1110, 1110, 1176, 1176, 1177, 1177]}, "dispersion_cm-1": {"(ζ, 0, 0)": {"ζ = 0": [0, 0, 0, 39, 55, 74, 99, 139, 153, 158, 164, 170, 176, 180, 190, 193, 201, 209, 215, 223, 238, 260, 273, 277, 277, 283, 288, 299, 300, 301, 323, 323, 329, 329, 333, 336, 344, 361, 366, 367, 377, 383, 387, 394, 421, 422, 486, 519, 521, 524, 529, 533, 546, 548, 554, 556, 559, 634, 635, 635, 636, 637, 643, 644, 650, 775, 833, 837, 1001, 1009, 1022, 1043, 1056, 1062, 1063, 1066, 1078, 1090, 1093, 1110, 1127, 1139, 1176, 1213], "ζ = 1/4*": [47, 56, 58, 69, 88, 96, 110, 133, 146, 154, 160, 162, 183, 185, 192, 199, 200, 206, 217, 223, 252, 259, 266, 274, 285, 286, 294, 295, 298, 302, 316, 316, 320, 341, 342, 363, 366, 367, 369, 371, 378, 383, 394, 398, 417, 418, 486, 495, 524, 530, 535, 540, 543, 545, 556, 558, 612, 628, 629, 634, 634, 642, 646, 652, 654, 801, 841, 852, 1005, 1010, 1025, 1040, 1060, 1061, 1065, 1066, 1076, 1088, 1098, 1111, 1129, 1138, 1178, 1204], "ζ = 1/2": [75, 75, 91, 91, 105, 105, 112, 112, 136, 136, 166, 166, 182, 182, 197, 197, 216, 216, 221, 221, 257, 257, 268, 268, 289, 289, 300, 300, 306, 306, 311, 311, 325, 325, 364, 364, 367, 367, 381, 381, 407, 407, 408, 408, 424, 424, 427, 427, 532, 532, 536, 536, 539, 539, 557, 557, 623, 623, 629, 629, 644, 644, 655, 655, 793, 793, 841, 841, 1010, 1010, 1033, 1033, 1063, 1063, 1071, 1071, 1074, 1074, 1109, 1109, 1134, 1134, 1188, 1188]}, "(0, ζ, 0)": {"ζ = 0": [0, 0, 0, 39, 55, 74, 99, 139, 153, 158, 166, 170, 176, 180, 190, 193, 201, 209, 219, 223, 238, 248, 260, 273, 277, 283, 285, 288, 299, 301, 318, 323, 329, 333, 336, 344, 353, 366, 367, 377, 379, 383, 387, 421, 422, 444, 486, 491, 519, 521, 524, 530, 533, 547, 548, 554, 556, 559, 635, 635, 635, 636, 637, 644, 644, 650, 833, 837, 1001, 1009, 1009, 1022, 1055, 1056, 1062, 1063, 1078, 1093, 1110, 1127, 1138, 1176, 1186, 1212], "ζ = 1/4*": [42, 50, 78, 80, 104, 117, 128, 131, 143, 160, 165, 172, 174, 181, 187, 194, 207, 215, 231, 241, 242, 249, 256, 257, 270, 281, 284, 294, 317, 321, 327, 328, 330, 331, 332, 344, 356, 363, 372, 374, 380, 384, 386, 411, 412, 422, 489, 492, 519, 523, 524, 530, 536, 546, 549, 556, 557, 557, 636, 637, 639, 640, 645, 645, 649, 655, 831, 833, 1001, 1006, 1011, 1022, 1057, 1057, 1065, 1081, 1089, 1093, 1118, 1123, 1141, 1170, 1202, 1215], "ζ = 1/2": [96, 96, 100, 100, 132, 132, 134, 134, 150, 150, 152, 152, 154, 154, 206, 206, 229, 229, 248, 248, 250, 250, 270, 270, 272, 272, 287, 287, 321, 321, 329, 329, 342, 342, 353, 353, 358, 358, 372, 372, 376, 376, 384, 384, 399, 399, 492, 492, 520, 520, 528, 528, 545, 545, 554, 554, 556, 556, 637, 637, 641, 641, 652, 652, 656, 656, 829, 829, 1003, 1003, 1017, 1017, 1059, 1059, 1077, 1077, 1105, 1105, 1116, 1116, 1156, 1156, 1219, 1219]}, "(0, 0, ζ)": {"ζ = 0": [0, 0, 0, 39, 55, 74, 99, 139, 153, 158, 164, 170, 176, 180, 190, 193, 201, 209, 215, 223, 238, 248, 261, 273, 277, 283, 285, 288, 299, 301, 318, 323, 323, 329, 333, 336, 344, 361, 366, 377, 383, 387, 394, 421, 421, 422, 486, 491, 519, 521, 524, 530, 533, 546, 554, 554, 556, 559, 635, 635, 636, 636, 641, 644, 644, 650, 836, 837, 1001, 1009, 1009, 1051, 1055, 1056, 1062, 1063, 1066, 1078, 1093, 1113, 1127, 1176, 1212, 1216], "ζ = 1/4*": [26, 29, 44, 58, 58, 99, 108, 130, 133, 149, 156, 165, 180, 184, 187, 191, 193, 206, 220, 222, 247, 248, 264, 274, 278, 283, 286, 287, 297, 302, 311, 323, 323, 329, 332, 333, 361, 365, 366, 379, 383, 388, 393, 416, 420, 421, 487, 491, 519, 521, 529, 534, 535, 544, 552, 552, 555, 558, 621, 621, 637, 638, 640, 647, 657, 657, 836, 837, 1004, 1008, 1016, 1045, 1056, 1058, 1062, 1062, 1068, 1077, 1092, 1103, 1137, 1167, 1219, 1220], "ζ = 1/2": [26, 26, 78, 78, 98, 98, 115, 115, 134, 134, 139, 139, 178, 178, 194, 194, 198, 198, 222, 222, 256, 256, 262, 262, 284, 284, 293, 293, 296, 296, 317, 317, 323, 323, 331, 331, 362, 362, 382, 382, 391, 391, 397, 397, 420, 420, 489, 489, 520, 520, 538, 538, 540, 540, 547, 547, 557, 557, 614, 614, 639, 639, 643, 643, 663, 663, 837, 837, 1007, 1007, 1030, 1030, 1059, 1059, 1062, 1062, 1072, 1072, 1093, 1093, 1151, 1151, 1225, 1225]}}, "density_of_states": {"bin_width_cm-1": 100, "percent_of_modes": [4, 14, 15, 18, 5, 11, 10, 1, 2, 0, 12, 6, 1]}, "mean_frequency_cm-1": 508, "mean_frequency_by_element_cm-1": {"Mn": 321, "S": 676, "O": 511}, "debye_temperature_of_the_mean_frequency_K": 974, "widest_gap_cm-1": 145, "branch_groups": [{"branches": 68, "range_cm-1": [0, 856], "kinetic_energy_percent": {"O": 72, "Mn": 18, "S": 11}}, {"branches": 16, "range_cm-1": [1001, 1225], "kinetic_energy_percent": {"O": 70, "S": 30}}], "zero_point_energy_meV_per_atom": 94.4, "vibrational_free_energy_meV_per_atom": {"50 K": 94, "100 K": 93, "200 K": 87, "298 K": 75, "600 K": 6, "1000 K": -136}, "vibrational_entropy_J_per_K_mol_atoms": {"50 K": 0.8, "100 K": 3.2, "200 K": 9.2, "298 K": 14.8, "600 K": 28.0, "1000 K": 39.6}, "isochoric_heat_capacity_J_per_K_mol_atoms": {"50 K": 1.8, "100 K": 5.7, "200 K": 12.0, "298 K": 15.9, "600 K": 21.4, "1000 K": 23.5}, "isochoric_specific_heat_at_298_K_J_per_g_K": 0.667, "mean_on_site_force_constant_N_per_m": {"Mn": 421, "S": 1140, "O": 348}, "rms_displacement_along_one_axis_at_298_K_Å": null, "rms_displacement_along_one_axis_at_0_K_Å": null, "rms_displacement_by_axis_at_298_K_Å": null}, "ground_state": {"method": "r²SCAN+U", "program": "dft", "energy_above_hull_meV_per_atom": 118, "magnetic_order": "antiferromagnetic"}, "notes_on_the_results": {"notes": ["No mode is imaginary at the wavevectors that were calculated. Between them the interpolation dips to 6i cm⁻¹ in a few modes, which is probably its own error.", "The zone's boundary is listed only where a wave doubles the cell. The softest mode there has 94% of its kinetic energy on O. O moves furthest.", "The displacements are unsettled and may be far off, and the sums at 50 to 200 K are less sure than the rest, since they rest on the longest waves, which the interpolation makes too soft.", "The forces are those of its calculated antiferromagnetic order at 0 K.", "The dispersion's lines are in the reciprocal axes of the conventional cell, and run from Γ up to the wave that doubles the primitive cell. A point with * is interpolated, which is least sure for the lowest branches, and can make a real mode imaginary. At ζ = 0 the longitudinal modes have their shift for that direction. The moments make some equivalent directions unlike. Each line is only one of those, and its indices don't say which. Here the interpolation may well make the lowest modes too soft.", "The remaining notes are on the crystal's structure and ground state.", "Another structure of this formula, one from the Materials Project in space group P-1, lies 23 meV per atom below the crystal.", "Another structure of this formula, one from the Materials Project in space group C2/c, lies 13 meV per atom below the crystal.", "In rougher runs, whose k-points may differ, another magnetic order lies only 2.7 meV per Mn above the one that is given, and has a gap in r²SCAN+U that is about 0.3 eV narrower."]}, "run_times": {"this_property": ["r²SCAN+U single point, 190 runs (spin-polarised): from 60 s (56 atoms, 128 k-points) to 13 min (112 atoms, 64 k-points) on 16 vCPUs, summing to 12 h.", "PBEsol+U single point, 3 runs (56 atoms, spin-polarised): from 14 s (18 k-points) to 30 s (64 k-points) on 16 vCPUs, summing to 59 s.", "PBEsol+U relaxation (56 atoms, 32 k-points, spin-polarised, 7 steps): 23 s on 16 vCPUs (AMD EPYC).", "PBEsol+U single point with band energies, 3 runs (56 atoms, 72 k-points, spin-polarised): from 20 s (bands at 8 k-points) to 73 s (bands at 26 k-points) on 16 vCPUs, summing to 2.8 min.", "PBEsol+U DFPT permittivity and Born charges with their ground state (56 atoms, 72 k-points, further k-points of its own for the field's response, spin-polarised): 9.2 min on 16 vCPUs (AMD EPYC).", "phonopy, phonon spectrum and thermal properties from given force constants (28 atoms): 8 s on 4 vCPUs (AMD EPYC).", "phonopy, phonon density of states from given force constants (28 atoms): 4 s on 4 vCPUs (AMD EPYC).", "phonopy, phonon dispersion from given force constants (28 atoms): 1 s on 4 vCPUs (AMD EPYC).", "Together these used 196 vCPU-hours."]}}